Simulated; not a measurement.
{"formula": "Pd2OF2", "space_group": "I4_1/amd", "property": "refractive index and optical absorption", "method": {"name": "r²SCAN by independent particles, moved to HSE06's gap, without excitons, local fields, phonons or spin–orbit coupling", "program": "dft", "known_error": "In our tests on 54 crystals with direct gaps over 1.2 eV, it missed the refractive index measured below the gap by 3% on average, while Abbe numbers were about a quarter too high, and absorption near the edge was often only half the measured."}, "notes": ["If this gap lies between the filled and the empty d levels of Pd, excitations within that shell can absorb light far below it.", "The onsets share the error of HSE06's gap. We have no test on such crystals, and in our tests on nine compounds of Pd, Pt or Ir without moments, none an oxide, fluoride or chloride, HSE06 missed the measured gap by 0.3 eV on average, either way.", "Coordinates of k are in the reciprocal axes of the conventional cell.", "The remaining notes are on the crystal's structure and ground state.", "In our tests on compounds of Rh, Ir, Pd, Pt or Au with oxygen or a halogen, the gap in r²SCAN was typically 30 to 50% narrower than HSE06's, which may itself be too wide."], "caution": "Some of these results are doubtful; see the notes after them.", "values": {"refractive_index_at_long_wavelengths": 2.0, "electronic_permittivity": 4.0, "refractive_index_at_589_nm": 2.15, "refractive_index_at_589_nm_by_polarisation": {"across c": 2.04, "along c": 2.36}, "birefringence_at_long_wavelengths": 0.245, "birefringence_at_589_nm": 0.321, "abbe_number": 7.1, "onset_of_direct_absorption_at_1_per_μm_eV": 2.92, "onset_above_band_gap_eV": 0.0, "onset_of_direct_absorption_at_10_per_μm_eV": 3.09, "direct_absorption_at_589_nm_per_μm": 0, "efficiency_of_an_ideal_solar_cell_0.5_μm_thick_by_direct_absorption_percent": 5.5}, "structure": {"origin_choice": 2, "cell": {"a": 6.005, "c": 10.413}, "sites": [["Pd", "8c", 0, 0, 0], ["O", "4a", 0, 0.75, 0.125], ["F", "8e", 0, 0.25, 0.1309]], "relaxed_in": "r²SCAN", "starting_structure": "a calculated one from the Open Quantum Materials Database"}, "ground_state": {"method": "r²SCAN", "program": "dft", "energy_above_hull_meV_per_atom": 109, "magnetic_order": "none"}, "notes_on_the_results": {"notes": ["Every transition is moved up by 1.70 eV, which makes the least direct gap 2.92 eV, as in HSE06. That is also its band gap.", "The transition across r²SCAN's least direct gap, at a point near k = (0.12, 0.13, 0), is weak: its Kane energy 2|p|²/m is 0.03 eV, as a mean over polarisations (0.00 across c and 0.08 along c). No transition at that point up to 3.0 eV higher has a mean Kane energy of 1 eV.", "The polarisations' onsets lie close together: their spread, from where one reaches 1 per μm to where all do, is 0.02 eV.", "Up to 10 eV, the mean ε₂, smoothed, has peaks of 7.6 at 3.9 eV and 5.4 at 8.4 eV.", "Sunlight (AM1.5G) offers 2.3 mA/cm² above the band gap of 2.92 eV, of which a film 500 nm thick on a mirror, with no reflection at its front, absorbs 2.3. With only the radiative loss of a perfect absorber with that gap, a film's efficiency would be 5.5%. That is as uncertain as the absorption near the edge.", "The shift exceeds the gap that it corrects, so the strength of the absorption near the edge is uncertain.", "The remaining notes are on the crystal's structure and ground state.", "The crystal's relaxation began in space group Fddd with 10 atoms in the primitive cell, and ended within 0.03 Å of the higher symmetry of space group I4_1/amd."]}, "run_times": {"this_property": ["HSE06 single point with band energies (10 atoms, 75 k-points, bands at 8 k-points): 27 s on 16 vCPUs (AMD EPYC).", "r²SCAN single point with independent-particle optics, 2 runs (10 atoms, 5×5×5 k-mesh): 13 s (1 k-point for the optics, 35 empty bands) and 2.3 min (58 empty bands) on 4 vCPUs (AMD EPYC).", "Together these used 17 vCPU-minutes."]}}